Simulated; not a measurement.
{"film": "amorphous Ga–Zn oxide (Ga:Zn = 1:1)", "defect": "one added H", "series": "Added H atoms in amorphous Ga–Zn oxide (Ga:Zn = 1:1), from site to site", "method": "Plane-wave PAW DFT in our DFT code, at the one k-point (¼, ¼, ¼) and at the film's own fixed lattice. r²SCAN found the structures, with the middle of a smooth cutoff at 330 eV in the searches and then at 540 eV. HSE06, DD-PBE0 and HISS are single points at those structures, at 510 eV. DD-PBE0 has 1/ε∞ = 0.306 of exact exchange, by the film's calculated ε∞, and HISS is a double range-separated hybrid. An even number of electrons was relaxed without spin, and then tested for a lower magnetic state in r²SCAN, but in the hybrids only at saddles with a narrow gap. \"HSE06, relaxed\" is no single point, but has each structure converged again in HSE06. At each charge DFT relaxed starting structures about the site, and for a full shell that stayed there a learned potential proposed more. The lowest form at the site was taken, which needn't be the lowest in the cell. Where hops were searched, it then settled, step by step, into any lower minimum that it reaches with its electrons kept, either over less than 0.2 eV or, if that minimum is no hop away, by a way no higher than its lowest hop. Values are for the settled form unless they say otherwise. H was searched throughout one sphere, of radius 3.5 Å about an O, so its forms lie at different places. At +1 it's a hydroxyl. At −1 it was searched as H⁻ on metal, and separately as a hydroxyl beside two electrons that metals trap within 4.2 Å of the H, and a level takes the lower of those in each method unless it says otherwise. That second search mostly began by drawing two metals together as the O between them made way. It had no learned potential, hops or settling, so how fast its form arises is unknown, and charge 0 wasn't started from it. A formation energy has the Fermi level at the conduction edge, counts O from ½O₂ and H from ½H₂ at rest, and has Kumagai and Oba's correction for a charge's images. A level (q/q′) is the Fermi level at which those charges tie. Levels are counted from the same method's conduction edge in the perfect cell, with its atoms at rest, so a negative one is in the gap and a positive one in the band. That edge is at Γ, from a 2×2×2 mesh. Electrons that spread over more than a quarter of the atoms are the band's, and give no value. Atoms' shares and charges, lengths and harmonic wavenumbers are r²SCAN's. A free energy adds the ideal gas and three modes for each atom that comes or goes, and no other change in the film's vibrations or edges. To see whether the glass itself had relaxed, each full shell's form was undone, with any missing O put back in the best of up to 25 holes. A form one hop away wasn't, and may include such a gain. It's the end of one of the lowest few hops, and others may end lower. In, Ga and Zn count as bonded to O within 2.65, 2.35 and 2.5 Å, and to H within 2.45, 2.2 and 2.25. A bond to O is broken or made if it passes that by 0.15 Å on both sides. Coordinates are in Å from the O, the vacant site, the H or the middle of two H.", "film's_making": "The film is modelled by 8 cubic, periodic and stoichiometric cells of 162 atoms, with no surface and no hydrogen of their own. A learned potential cooled each from a melt, at 10 K/ps from 1,900 to 700 K, at no pressure. r²SCAN relaxed the cells to zero pressure, though a cube keeps a shear stress of about 1 GPa, and aged them: it put a vacancy (neutral, and +2) or a proton at each O, or a hydride beside each metal atom, relaxed, undid that and relaxed again, and kept any form that was over 0.04 eV lower with no O–O or metal–metal bond. A wider search can still find lower ones. A sputtered or ALD film isn't made so, and its structure may differ.", "known_errors": "At 34 sites r²SCAN's search was repeated with twice the effort and another seed. Of their 60 forms, 49 kept their energy within 0.05 eV. Seven came out lower, by up to 0.4 eV (about 30% of r²SCAN's gap), and four higher, by up to 0.75. Forms in five compositions were relaxed again in cells eight times as large, in r²SCAN at the lower cutoff and with no new search. Some bare vacancies then gave their electrons to the band, and fell by 0.4 to 1.5 eV (30% of r²SCAN's gap or more), so the small cell can hold forms that a film wouldn't. They were all three neutral ones whose filled level lay within 0.3 eV of the conduction edge, three of 13 from there to 0.7, and seven of nine at +1 within 0.6, but none of 13 deeper forms. With electrons kept at the defect, 39 levels moved by 0.05 eV (root mean square; 4% of that gap), and 81 formation energies by 0.06, but 20 others, in which more than five atoms move over 0.5 Å, by 0.18 (15%). At the same structures, 16 r²SCAN levels differed in VASP by 0.04 eV, and 40 formation energies by 0.07 (root mean squares; 3 and 5% of the gap). From each method's conduction edge, 29 levels lay on average 0.57 eV higher in r²SCAN than in the RPA with G₀W₀'s edge, and 0.40 higher in HSE06 (19 and 14% of G₀W₀'s gap). DD-PBE0's and HISS's differed from the RPA's by 2 and 5% of it (root mean squares), though their gaps are 17% wider. Those tests were made before the hydroxyl was searched at −1. With about twice the starts its energy stayed within 0.05 eV at 17 of 24 sites, fell at six, by up to 0.3 eV (about 25% of r²SCAN's gap), and rose at one, by 0.4. A site then also starts from the whole cell's other minima, which lowered about one in eight, by a median of 0.3 eV and up to 1.2. Others may be missed by as much. In cells eight times as large, 20 forms with two electrons trapped beside one H were relaxed again too. Five of the nine whose filled level lay over r²SCAN's conduction edge or within 0.3 eV of it gave them to the band, but none of 11 deeper ones. With their electrons kept, their levels moved by 0.05 eV (root mean square; 3% of r²SCAN's gap). With the hydroxyl, 13 r²SCAN levels differed in VASP by 0.02 eV (2% of the gap), and 11 lay on average 0.57 eV over the RPA's, HSE06's 0.36 over, DD-PBE0's 0.04 under and HISS's 0.06 over (19, 12, 1 and 2% of G₀W₀'s gap). The correction for images puts its whole charge at the H, which by a model of two point charges lowers its level by about 0.02 eV.", "lab_check": "We found no measured thermodynamic level or formation energy of this defect in an amorphous film, so those and their trends with composition are unchecked. r²SCAN and HSE06 make H a shallow donor in crystalline ZnO, In₂O₃ and β-Ga₂O₃, as H or muonium is observed to be, while DD-PBE0 and HISS put its (+1/−1) level 0.3 eV under β-Ga₂O₃'s conduction edge. In dense amorphous InGaZnO₄ each method makes the lowest H⁺ stabler than the lowest H⁻ up to the conduction edge, in all eight cells, and in HSE06 no neutral atom was stable at any of 58 sites, as measured carriers and muons imply. A hydroxyl beside two trapped electrons, which was searched after that check, is stabler than the cell's lowest H⁺ at the edge in one of them in DD-PBE0 and HISS, and in none in r²SCAN or HSE06. With no bar set, H⁻'s filled level there (at the 50 or so sites where it stood out from the valence band) was on average 27% shallower in HSE06 than a measured state that grows with H but may be OH's, and 3 to 6% deeper in HISS and DD-PBE0. Five of hydrogen's harmonic wavenumbers in crystalline ZnO and In₂O₃ were 5.3% from measured ones in r²SCAN (root mean square, with the stretches' anharmonicity taken out), which just misses our bar of 5%. HSE06's gap of amorphous InGaZnO₄ is 21% under measured ones, and DD-PBE0's and HISS's are 8 to 9% over.", "cell": {"atoms": "Ga36 Zn36 O90", "side_Å": 12.71, "film's_density_g/cm³": 5.17}, "site": "cell 3, site 80, an O that was chosen at random, apart from its cell's others", "cell's_gap_eV": {"r²SCAN": 1.62, "HSE06": 2.84, "DD-PBE0": 4.11, "HISS": 3.76, "HSE06, relaxed": 2.87}, "calculated_static_permittivity_in_the_correction": 10.8, "charges": [{"charge": "+1", "starting_structures": "58, of which 13 went to another place or bonding", "hydrogen_is": "a hydroxyl", "hydrogen": [{"nearest_O_Å": 0.979, "next_O_Å": 1.73, "between_those_O_Å": 2.67, "nearest_O's_metals": "Ga at 1.97 Å (5 O), Zn at 2.08 Å (4 O), Zn at 2.10 Å (5 O)", "Bader_charge_e": 0.61}], "from_the_chosen_site_Å": 2.1, "film's_change": {"furthest_move": "Zn by 2.22 Å", "move_over_0.5_Å": "3 Zn, 8 O and 1 Ga", "bonds_broken": "2 Ga–O and 5 Zn–O", "bonds_made": "1 Ga–O and 2 Zn–O"}, "atoms_within_3.5_Å_xyz": "H 0.00 0.00 0.00; O -0.78 -0.41 0.44; O 1.31 1.07 -0.35; Zn -0.32 2.31 -0.32; Zn -0.57 -2.47 0.56; Ga -2.61 0.01 -0.17; Ga 2.25 0.61 1.25; Zn -0.95 -0.25 2.52; O 0.97 0.60 2.55; Ga 1.96 0.58 -2.01; O -2.23 1.82 -0.64; O 2.46 -1.25 1.13; O -2.28 -0.74 -1.85; O 0.90 -3.07 -0.50; O -0.17 -2.13 2.49; O 0.72 0.08 -3.25; Zn -1.17 0.00 -3.17; Ga 2.55 -2.24 -0.47; O -0.06 3.13 1.41; O -2.88 -0.41 1.84", "H's_wavenumbers_cm⁻¹": [3377, 1057, 835], "formation_energy_eV": {"r²SCAN": -0.4, "HSE06": -0.18, "DD-PBE0": 0.3, "HISS": 0.1, "HSE06, relaxed": -0.17}, "of_which_the_images'_correction_in_r²SCAN_eV": 0.12}, {"charge": "0", "searched_without": "any start from the hydroxyl beside trapped electrons, which with one electron may be a form too, and the lowest", "starting_structures": "2, of which 2 gave electrons to the conduction band", "no_form": "r²SCAN found none here, and the hybrids weren't tried."}, {"charge": "−1", "searched_as": "H⁻ on metal", "starting_structures": "45, of which 11 went to another place or bonding and 1 gave electrons to the conduction band", "hydrogen_is": "H on metal", "hydrogen": [{"nearest_O_Å": 2.503, "its_metals": "Zn at 1.69 Å (4 O), Zn at 1.71 Å (3 O)", "Bader_charge_e": -0.41}], "from_the_chosen_site_Å": 3.41, "film's_change": {"furthest_move": "Zn by 0.49 Å"}, "atoms_within_3.5_Å_xyz": "H 0.00 0.00 0.00; Zn -1.25 0.74 -0.86; Zn 1.38 1.01 -0.13; O -1.49 -1.69 1.10; O -0.06 2.55 -0.30; O 2.08 0.01 -1.61; O -1.16 -1.20 -2.19; Zn 0.67 -0.69 -2.65; O 0.27 1.55 2.53; O -2.91 0.79 0.21; Zn -1.47 -2.62 -0.64; Ga -2.80 -0.47 1.53; Ga -0.31 2.95 1.48; O -1.36 1.87 -2.42; O 0.44 -3.28 -0.68; O 2.75 1.89 0.97", "H's_wavenumbers_cm⁻¹": [1336, 1245, 663], "highest_filled_Kohn–Sham_level_with_over_8%_on_H,_where_near_or_over_the_valence_edge_eV": {"r²SCAN": -1.23, "HSE06": -2.28, "DD-PBE0": -3.5, "HISS": -3.09, "HSE06, relaxed": -2.3}, "formation_energy_eV": {"r²SCAN": 0.72, "HSE06": 0.53, "DD-PBE0": 0.0, "HISS": 0.19, "HSE06, relaxed": 0.51}, "of_which_the_images'_correction_in_r²SCAN_eV": 0.13, "to_add_for_a_free_energy_eV": {"for its H, against 0.05 bar of H₂": {"100 °C": 0.32}}}, {"charge": "−1", "searched_as": "a hydroxyl beside two trapped electrons", "starting_structures": "83, of which 7 gave electrons to the conduction band, 18 went to another place or bonding and 5 trapped their charge elsewhere in the film", "hydrogen_is": "a hydroxyl", "hydrogen": [{"nearest_O_Å": 0.961, "next_O_Å": 2.33, "between_those_O_Å": 2.63, "nearest_O's_metals": "Ga at 1.87 Å (4 O), Zn at 2.10 Å (4 O)", "Bader_charge_e": 0.58}], "trapped_electrons": {"of_the_highest_filled_level": "Ga with 3 O has 22% (and gains 0.70 e), Ga with 3 O has 16% (and gains 0.52 e)", "closest_of_those_metals": "Ga–Ga at 2.54 Å, against 3.10 in the perfect film"}, "from_the_chosen_site_Å": 3.15, "film's_change": {"furthest_move": "O by 2.08 Å", "move_over_0.5_Å": "3 O, 1 Ga and 2 Zn", "bonds_broken": "3 Ga–O and 2 Zn–O", "bonds_made": "1 Ga–O and 2 Zn–O"}, "atoms_within_3.5_Å_xyz": "H 0.00 0.00 0.00; O 0.65 0.64 0.31; O 1.32 -1.90 0.24; O -1.72 0.80 -1.39; Ga 0.07 2.42 0.21; Ga 0.22 -2.29 -1.15; O -1.51 -2.16 -0.30; Zn 0.84 0.73 2.41; O 0.20 -1.11 -2.52; Ga -2.60 -0.68 -0.65; Ga 2.75 -0.61 -0.21; O -3.05 -0.05 1.00; Ga -0.98 0.47 -3.04; O -0.89 0.43 3.13; O 0.68 2.67 1.93", "H's_wavenumbers_cm⁻¹": [3814, 753, 596], "trapped_electrons'_Kohn–Sham_level_eV": {"r²SCAN": -1.1, "HSE06": -1.89, "DD-PBE0": -3.02, "HISS": -2.53, "HSE06, relaxed": -1.93}, "formation_energy_eV": {"r²SCAN": 0.43, "HSE06": 0.11, "DD-PBE0": -0.44, "HISS": -0.29, "HSE06, relaxed": 0.08}, "of_which_the_images'_correction_in_r²SCAN_eV": 0.09, "relaxed_at_+1,_in_r²SCAN_at_the_lower_cutoff": {"over_the_form_given_at_+1_eV": 0.32, "film's_furthest_atom_from_its_first_place_Å": 0.17}}], "level_(+1/−1)_from_the_conduction_edge_eV": {"r²SCAN": 0.41, "HSE06": 0.15, "DD-PBE0": -0.37, "HISS": -0.2, "HSE06, relaxed": 0.13}, "that_level_with_each_form_at_−1_eV": {"searched as H⁻ on metal": {"r²SCAN": 0.56, "HSE06": 0.36, "DD-PBE0": -0.15, "HISS": 0.05, "HSE06, relaxed": 0.34}, "searched as a hydroxyl beside two trapped electrons": {"r²SCAN": 0.41, "HSE06": 0.15, "DD-PBE0": -0.37, "HISS": -0.2, "HSE06, relaxed": 0.13}}, "stable_charge_at_the_conduction_edge,_before_any_hop": {"r²SCAN": "+1", "HSE06": "+1", "DD-PBE0": "−1", "HISS": "−1", "HSE06, relaxed": "+1"}, "those_methods_agree_on_it": false, "notes": ["At charge +1, the film doesn't go back once the defect is undone, but in r²SCAN stays 0.16 eV over where it began."], "note_on_the_runs": "A run of rough relaxations has up to four, with the time of all and the steps of the longest.", "run_times": ["rough r²SCAN relaxations of a search, in our DFT code, 57 runs (162 to 163 atoms): 71 to 2,059 s each on 4 vCPUs (AMD EPYC, Intel Xeon).", "relaxations with a learned potential, and not DFT, 2 runs (163 atoms): 6 to 7 s each on one shared H100.", "r²SCAN relaxation and single point, in our DFT code, 5 runs (162 to 163 atoms): 192 to 425 s each on 8 vCPUs (AMD EPYC, Intel Xeon).", "single points in HSE06, DD-PBE0, HISS, with the search for lower states, in our DFT code, 4 runs (162 to 163 atoms): 39 to 46 s each on one H100.", "HSE06 relaxation and single point, in our DFT code, 4 runs (162 to 163 atoms): 20 to 28 s each on one H100.", "r²SCAN force constants by finite differences, in our DFT code, 3 runs (163 atoms): 365 to 660 s each on 8 vCPUs (Intel Xeon).", "the molecule H₂ in each method, in our DFT code (2 atoms): 50 s on one H200.", "single points in r²SCAN, HSE06, DD-PBE0, HISS, with the search for lower states, in our DFT code (162 atoms): 125 s on one H100.", "single points in HSE06, with the search for lower states, in our DFT code (162 atoms): 37 s on one H100."]}